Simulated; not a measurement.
{"formula": "CuMn2Br5", "space_group": "Cm", "property": "band gap", "method": {"name": "HSE06, without phonons or spin–orbit coupling", "program": "dft", "known_error": "In our tests on 44 magnetic insulators of 3d metals, HSE06 missed the measured gap, mostly an edge of absorption, by 0.7 eV on average, and was usually too wide."}, "notes": ["Whether the gap is direct is judged in the zone of the magnetic cell, which is twice as large as the crystal's primitive cell and folds its bands.", "Excitations within a partly filled d shell can absorb light far below this gap.", "The remaining notes are on the crystal's structure and ground state.", "r²SCAN binds monovalent Cu in halides too weakly against divalent Cu and the metal, by 0.3 to 0.5 eV for each Cu atom in our tests against measurement. So it makes the real CuCl, CuBr and CuI unstable, and halides with less Cu too stable.", "r²SCAN+U+rVV10 can choose the wrong magnetic order, or give one to a crystal that really has none."], "caution": "The crystal's structure or ground state is in some doubt; see the notes after the results.", "values": {"band_gap_eV": 3.54, "gap_type": "indirect", "least_direct_gap_eV": 3.83, "sizes_of_the_largest_moments_within_atomic_spheres_μB": {"Mn": 4.42}}, "structure": {"cell": {"a": 10.858, "b": 7.769, "c": 6.546, "beta": 114.7}, "sites": [["Cu", "2a", 0, 0, 0], ["Mn", "4b", 0.1792, 0.2176, 0.492], ["Br", "2a", 0.0498, 0, 0.6255], ["Br", "2a", 0.3575, 0, 0.5029], ["Br", "2a", 0.7345, 0, 0.7186], ["Br", "4b", 0.0322, 0.2855, 0.0932]], "relaxed_in": "r²SCAN+U+rVV10 (U = 1.7 eV on Mn)", "starting_structure": "a calculated one from the Alexandria database"}, "ground_state": {"method": "r²SCAN+U+rVV10", "program": "dft", "energy_above_hull_meV_per_atom": 148, "band_gap_eV": 2.35, "magnetic_order": "antiferromagnetic"}, "notes_on_the_results": {"notes": ["The remaining notes are on the crystal's structure and ground state.", "The crystal's relaxation moved far from the starting structure."]}, "run_times": {"this_property": ["HSE06 single point with band energies (16 atoms, 18 k-points, bands at 8 k-points, spin-polarised): 57 s on 16 vCPUs (AMD EPYC)."]}}